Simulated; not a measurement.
{"formula": "Sc4RhIr3", "space_group": "I4/mmm", "property": "orbital make-up of the electronic states", "method": {"name": "r²SCAN, with Löwdin's projections of the states", "program": "our DFT code", "known_error": "In our tests on 61 crystals, our DFT code and VASP agreed within 0.05 eV on a centre and 1 point on a share nine times in ten, but another choice of orbitals often changes a share by 10 to 60% of itself, and typically moves a centre by 0.1 eV, or by 0.3 for an early metal's d and 0.7 for a metal's p."}, "notes": ["Our DFT code projects the states on free atoms' orbitals, made orthogonal by Löwdin's method, and our own script averages over energy, so counts and shares are approximate.", "A shell's centre is the mean energy of the middle 80% of its filled states, over all its element's atoms, and its marks are the means around their 10% and 90% points. Its count includes its share of the bonds, so a formally empty shell has one too.", "Energies are from the Fermi level, and states are counted down to −12 eV, or −17 for Sc 3d. A shell may have gaps between its marks, so its centre is a mean and needn't be a level. Weight in a distant band can pull a mark far out, and the centre too.", "Densities of states are of both spins, and are converged to about 5%, except beside narrow peaks and in dips. Those at the Fermi level are averaged over about 0.1 eV, so beside a steep edge they take in its tail.", "The rest of the states lies in shells that aren't named, such as most elements' outer s, or in no orbital, as between the atoms. Most metals' empty p shells aren't projected on, so their neighbours' counts and shares take in part of that weight.", "The d shell of Sc is wide enough to take in part of the neighbours' states, so its weight in the filled states and at the Fermi level can be too high.", "These states are calculated without spin–orbit coupling, which would split Ir 5d."], "values": {"filled_shells": {"Sc 3d": {"electrons_per_atom": 1.8, "centre_eV": -3.02, "lower_mark_eV": -4.8, "upper_mark_eV": -1.0}, "Rh 4d": {"electrons_per_atom": 8.4, "centre_eV": -2.95, "lower_mark_eV": -4.3, "upper_mark_eV": -1.8}, "Ir 5d": {"electrons_per_atom": 8.1, "centre_eV": -3.19, "lower_mark_eV": -4.5, "upper_mark_eV": -1.9}}, "states_at_the_fermi_level_per_eV_per_atom": 0.24, "mean_states_per_eV_per_atom_in_ranges_from_the_fermi_level": {"−1.5 to 0 eV": 0.32, "−0.3 to 0 eV": 0.15, "0 to 0.3 eV": 0.37, "0 to 1.5 eV": 0.68}, "shares_at_the_fermi_level_percent": {"Ir 5d": 34, "Sc 3d": 24, "Rh 4d": 20, "the rest": 21}, "states_at_the_fermi_level_per_eV_per_atom_of_its_element": {"Sc 3d": 0.11, "Rh 4d": 0.38, "Ir 5d": 0.22}}, "structure": {"cell": {"a": 4.54, "c": 12.854}, "sites": [["Sc", "8g", 0, 0.5, 0.1246], ["Rh", "2a", 0, 0, 0], ["Ir", "2b", 0, 0, 0.5], ["Ir", "4e", 0, 0, 0.2498]], "relaxed_in": "r²SCAN", "starting_structure": "a calculated one from the Alexandria database"}, "ground_state": {"method": "r²SCAN", "program": "our DFT code", "energy_above_hull_meV_per_atom": 2, "magnetic_order": "none"}, "notes_on_the_results": {"notes": ["Within 1.5 eV of the Fermi level the density of states, per eV and atom and averaged over about 0.1 eV, is highest (1.05) at the upper end of that range. Within 1.5 eV of the Fermi level it is lowest (0.15) at −0.20 eV."]}, "run_times": {"this_property": ["Our DFT code, r²SCAN single point with density of states (8 atoms, 8×8×8 k-mesh, 15×15×15 k-mesh for the density of states): 14 s on 16 vCPUs (AMD EPYC)."]}}